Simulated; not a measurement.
{"formula": "Pd6AgZn", "space_group": "C2/m", "property": "orbital make-up of the electronic states", "method": {"name": "r²SCAN, with Löwdin's projections of the states", "program": "our DFT code", "known_error": "In our tests on 61 crystals, our DFT code and VASP agreed within 0.05 eV on a centre and 1 point on a share nine times in ten, but another choice of orbitals often changes a share by 10 to 60% of itself, and typically moves a centre by 0.1 eV, or by 0.3 for an early metal's d and 0.7 for a metal's p."}, "notes": ["Our DFT code projects the states on free atoms' orbitals, made orthogonal by Löwdin's method, and our own script averages over energy, so counts and shares are approximate.", "A shell's centre is the mean energy of the middle 80% of its filled states, over all its element's atoms, and its marks are the means around their 10% and 90% points. Its count includes its share of the bonds, so a formally empty shell has one too.", "In our tests against measurement (in arXiv:1505.05245 and arXiv:2007.11150), r²SCAN put the d states of Zn and Cd 1.6 to 3.2 eV too high.", "Energies are from the Fermi level, and states are counted down to −12 eV, or −17 for Zn 3d. A shell may have gaps between its marks, so its centre is a mean and needn't be a level. Weight in a distant band can pull a mark far out, and the centre too.", "Densities of states are of both spins, and are converged to about 5%, except beside narrow peaks and in dips. Those at the Fermi level are averaged over about 0.1 eV, so beside a steep edge they take in its tail.", "The rest of the states lies in shells that aren't named, such as most elements' outer s, or in no orbital, as between the atoms. Most metals' empty p shells aren't projected on, so their neighbours' counts and shares take in part of that weight."], "values": {"filled_shells": {"Pd 4d": {"electrons_per_atom": 9.4, "centre_eV": -2.38, "lower_mark_eV": -4.5, "upper_mark_eV": -0.6}, "Ag 4d": {"electrons_per_atom": 9.8, "centre_eV": -4.28, "lower_mark_eV": -5.2, "upper_mark_eV": -1.9}, "Zn 3d": {"electrons_per_atom": 10.0, "centre_eV": -6.92, "lower_mark_eV": -7.0, "upper_mark_eV": -6.4}}, "states_at_the_fermi_level_per_eV_per_atom": 0.84, "mean_states_per_eV_per_atom_in_ranges_from_the_fermi_level": {"−1.5 to 0 eV": 1.67, "−0.3 to 0 eV": 1.44, "0 to 0.3 eV": 0.51, "0 to 1.5 eV": 0.34}, "shares_at_the_fermi_level_percent": {"Pd 4d": 90, "Ag 4d": 1, "the rest": 9}, "states_at_the_fermi_level_per_eV_per_atom_of_its_element": {"Pd 4d": 1.01, "Ag 4d": 0.086, "Zn 3d": 0.005}}, "structure": {"cell": {"a": 8.88, "b": 3.882, "c": 7.727, "beta": 115.77}, "sites": [["Pd", "4i", 0.248, 0, 0.8694], ["Pd", "4i", 0.249, 0, 0.3782], ["Pd", "4i", 0.4985, 0, 0.2596], ["Ag", "2a", 0, 0, 0], ["Zn", "2c", 0, 0, 0.5]], "relaxed_in": "r²SCAN", "starting_structure": "a calculated one from the Alexandria database"}, "ground_state": {"method": "r²SCAN", "program": "our DFT code", "energy_above_hull_meV_per_atom": 13, "magnetic_order": "none"}, "notes_on_the_results": {"notes": ["Within 1.5 eV of the Fermi level the density of states, per eV and atom and averaged over about 0.1 eV, is highest (2.38) at −1.35 eV. Within 1.5 eV of the Fermi level it is lowest (0.25) at the upper end of that range."]}, "run_times": {"this_property": ["Our DFT code, r²SCAN single point with density of states (8 atoms, 11×11×11 k-mesh, 19×19×19 k-mesh for the density of states): 81 s on 16 vCPUs (AMD EPYC)."]}}